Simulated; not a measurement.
{"formula": "ScNiPdPt", "space_group": "Pmmm", "property": "magnetic moments under pressure", "method": {"name": "r²SCAN, from cells of slightly less and more volume with the shape and atoms relaxed, at 0 K", "program": "dft", "known_error": "In our tests of r²SCAN on three strongly magnetic metals, the net moment's fall with pressure was within 12% of the measured one in two of them, but three times too small in YFe₂, and in 29 crystals whose d ln m/d ln V was 1 or more, another meta-GGA found no magnetic order in half, and typically differed by a factor of two in the rest."}, "notes": ["The values leave out spin–orbit coupling.", "The remaining notes are on the crystal's structure and ground state.", "r²SCAN can give a metal moments that are too large, or that the real one lacks, and can choose the wrong order."], "values": {"log_moment_slope_with_log_volume": 0.96, "hydrostatic_bulk_modulus_GPa": 177}, "structure": {"cell": {"a": 3.785, "b": 3.933, "c": 3.95}, "sites": [["Sc", "1a", 0, 0, 0], ["Ni", "1g", 0, 0.5, 0.5], ["Pd", "1f", 0.5, 0.5, 0], ["Pt", "1d", 0.5, 0, 0.5]], "relaxed_in": "r²SCAN", "starting_structure": "a calculated one from the Alexandria database"}, "ground_state": {"method": "r²SCAN", "program": "dft", "energy_above_hull_meV_per_atom": 21, "magnetic_order": "ferromagnetic"}, "notes_on_the_results": {"notes": ["With 2% less and more volume (steps of 0.02 in ln V), and the shape and atoms relaxed, in the same magnetic order, the pressure changes by +3.70 and −3.36 GPa, which is a bulk modulus of 177 GPa. Each 1% of volume changes a by 0.30%, b by 0.37% and c by 0.33%.", "The integral of the spin density's size, which is 0.24 μB per atom, changes by −2.03% when squeezed and by +1.82% when stretched, so d ln m/d ln V is 0.96. The net moment changes by −0.005 and +0.004 μB per formula unit."]}, "run_times": {"this_property": ["r²SCAN relaxation in a fixed cell, 6 runs (4 atoms, 3,456 k-points, spin-polarised, 1 step): 14 to 23 s each on 16 vCPUs (AMD EPYC), summing to 1.9 min."]}}